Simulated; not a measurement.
{"formula": "CrCo3", "space_group": "P6_3/mmc", "property": "relaxed structure and formation energy", "method": {"name": "r²SCAN", "program": "dft", "known_error": "On magnetic metals in our tests, it missed measured formation enthalpies by 0.08 eV per atom and volumes by 2% on average. Its competing phases and elements may have used any of our builds. Put on one zero, their energies agreed within 0.13 meV per atom in nine of ten, but about one magnetic run in fifty ended in another state."}, "notes": ["A learned potential took the relaxation's first steps, and DFT finished it. No distortion of lower symmetry was looked for, except any that an order of spins or orbitals brings, so the crystal may be unstable against one.", "The hull is built from a list of measured and predicted phases of these elements, in the same method. Most of those were relaxed by a learned potential and then loosely by DFT, which in a few left the potential's cell as it was.", "In our tests the cohesive energies of 22 transition metals missed by 0.4 eV per atom on average, and a compound carries its elements' errors in proportion.", "The states at the Fermi level are averaged over about 0.1 eV.", "The relaxed crystal is itself among the listed phases, one from the Materials Project.", "r²SCAN puts the magnetic metals Cr, Fe and Co too low in energy beside many of their compounds, so one that has been made can seem unstable, most of all where that element is among its competing phases. In our tests, the formation energies of CoSb, Co₂P, Zr₂Co, HfCo₂, FeGe, FeSi and Cr₃Si lay about 0.1 to 0.2 eV per atom above measured ones, but those of Pt's alloys with Cr or Fe (CrPt₃, FePt, FePt₃ and Fe₃Pt) lay about as far below.", "r²SCAN can give a metal moments that are too large, or that the real one lacks, and can choose the wrong order."], "caution": "Some of these results are doubtful; see the notes after them.", "values": {"formation_energy_eV_per_atom": 0.14, "energy_above_hull_meV_per_atom": 140, "cohesive_energy_eV_per_atom": 4.28, "band_gap_eV": 0.0, "states_at_fermi_level_per_eV_per_atom": 0.54, "unenhanced_sommerfeld_coefficient_mJ_per_K2_per_mol_of_atoms": 1.28, "density_g_per_cm3": 8.57, "volume_Å3_per_atom": 11.09, "magnetic_order": "ferrimagnetic", "kind_of_order_is_decided_in_this_method": true, "net_moment_μB_per_formula_unit": 1.29, "dimensions_of_bonding": 3, "is_polar": false, "nearest_neighbours_Å": {"Co–Co": 2.43, "Cr–Co": 2.51}, "neighbours": {"Cr": "12 Co (6 at 2.51 and 6 at 2.52 Å) [anticuboctahedron]", "Co": "8 Co (2 at 2.43, 4 at 2.47 and 2 at 2.59 Å) and 4 Cr (2 at 2.51 and 2 at 2.52 Å) [anticuboctahedron]"}, "shortest_distances_of_other_pairs_Å": {"Cr–Cr": 3.54}, "lowest_mixture_of_other_formulas": [{"formula": "Co", "share_of_atoms": 0.75}, {"formula": "Cr", "share_of_atoms": 0.25}], "energy_above_that_mixture_meV_per_atom": 140}, "structure": {"cell": {"a": 5.019, "c": 4.067}, "sites": [["Cr", "2c", "1/3", "2/3", 0.25], ["Co", "6h", 0.8385, 0.677, 0.25]], "relaxed_in": "r²SCAN", "before_relaxation": {"source": "a calculated one from the Open Quantum Materials Database", "space_group": "P6_3/mmc", "cell": {"a": 4.981, "c": 3.967}, "sites": [["Cr", "2c", "1/3", "2/3", 0.25], ["Co", "6h", 0.8341, 0.6682, 0.25]]}}, "notes_on_the_results": {"notes": ["The formation energy is relative to antiferromagnetic bcc Cr and ferromagnetic fcc Co (lower in r²SCAN than its usual form).", "Another structure of this formula, in space group P6_3/mmc too but with its atoms arranged differently, lies 11 meV per atom above the crystal.", "Not all of this formula's structures in our list were calculated, and another may lie nearer to the crystal in energy than the one that is 11 meV per atom higher."]}, "run_times": {"relaxation_and_ground_state": ["The learned potential PET-OMat, first guess at the structure, which DFT may not use (8 atoms): 8 s on 4 vCPUs (AMD EPYC).", "r²SCAN single point (8 atoms, 150 k-points, spin-polarised): 74 s on 4 vCPUs (AMD EPYC).", "r²SCAN relaxation, 2 runs (8 atoms, spin-polarised): 13 s (640 k-points, 7 steps) and 28 s (576 k-points, 9 steps) on 16 vCPUs (AMD EPYC).", "r²SCAN single point, 26 runs (8 atoms): from 6 s (441 k-points, light settings) to 60 s (441 k-points, spin-polarised, light settings) on 4 vCPUs, summing to 11 min.", "r²SCAN single point, 8 runs (spin-polarised): from 8 s (16 atoms, 245 k-points, light settings) to 23 s (8 atoms, 441 k-points, light settings) on 16 vCPUs (AMD EPYC), summing to 1.8 min.", "r²SCAN single point with band energies (8 atoms, 1,200 k-points, bands at 209 k-points, spin-polarised): 11 s on 16 vCPUs (AMD EPYC).", "Together these used 94 vCPU-minutes."]}}